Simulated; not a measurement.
{"formula": "MnPtSn", "space_group": "F-43m", "property": "Raman spectrum", "method": {"name": "harmonic modes at Γ, from force constants by displacements in r²SCAN", "program": "The DFT code, with our own scripts for the modes and their symmetries", "known_error": "In our tests on 8 metals, half of 23 measured Raman lines were met within 2.1%, but three were 13 to 15% off."}, "notes": ["The lines' areas aren't calculated.", "Scattering by magnons is left out.", "The k-points can move a metal's low modes far: in our tests a denser mesh raised one by half in one metal, and made a large imaginary one real in another.", "The values leave out spin–orbit coupling.", "The remaining notes are on the crystal's structure and ground state.", "r²SCAN can give a metal moments that are too large, or that the real one lacks, and can choose the wrong order.", "r²SCAN's large moments on Mn made several metals' volumes over 5% too large in our tests."], "caution": "Some of these results are doubtful; see the notes after them.", "structure": {"cell": {"a": 6.206}, "sites": [["Mn", "4a", 0, 0, 0], ["Pt", "4c", 0.25, 0.25, 0.25], ["Sn", "4b", 0.5, 0.5, 0.5]], "relaxed_in": "r²SCAN", "starting_structure": "a measured one from the Crystallography Open Database"}, "values": {"lines_allowed_by_symmetry": 2, "strongest_line_cm-1": null, "strongest_line_percent_of_area": null, "strongest_line_efficiency_1e-9_per_cm_per_sr": null, "total_efficiency_1e-9_per_cm_per_sr": null, "lines": [{"frequency_cm-1": 157, "symmetry": "T2", "kinetic_energy_and_motion": "Sn 65%, Pt 34%"}, {"frequency_cm-1": 177, "symmetry": "T2", "kinetic_energy_and_motion": "Mn 84%"}], "optical_modes_by_where_symmetry_allows_them": {"Raman and infrared": "2T2"}}, "ground_state": {"method": "r²SCAN", "program": "dft", "energy_above_hull_meV_per_atom": 0, "magnetic_order": "ferromagnetic"}, "notes_on_the_results": {"notes": ["In r²SCAN the crystal has no gap, so any laser would be in resonance.", "A separate calculation of its harmonic spectrum, by frozen waves, found no imaginary mode at its own wavevectors.", "The remaining notes are on the crystal's structure and ground state.", "Learned potentials relaxed some other structures of this formula and put them higher, and DFT didn't calculate them, so one may still be lower."]}, "run_times": {"this_property": ["r²SCAN finite-difference Γ-point phonons with their ground state (3 atoms, 15×15×15 k-mesh, spin-polarised): 1.7 min on 16 vCPUs (AMD EPYC)."]}}